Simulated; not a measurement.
{"formula": "Sc4PdAl12", "space_group": "Im-3m", "property": "electric field gradients and quadrupole couplings", "method": {"name": "r²SCAN", "program": "dft", "known_error": "In our tests on 74 crystals, 83 quadrupole couplings of various elements lay typically 10% from the measured ones, and within 25% four times in five, though small ones can be far off."}, "notes": ["The gradients are for atoms at rest. Vzz is the tensor's principal value of largest size. A coupling is the size of eQVzz/h, for the isotope's tabulated quadrupole moment Q (Stone, IAEA, INDC(NDS)-0833, 2021). A site's number counts its element's sites in the structure's order."], "caution": "Some of these results are doubtful; see the notes after them.", "values": {"sites": {"Sc": {"Vzz_1e21_V_per_m2": 2.34, "asymmetry": 0.0, "isotope": "45Sc", "quadrupole_coupling_size_MHz": 12.4, "highest_NQR_line_MHz": 2.66}, "Pd": {"Vzz_1e21_V_per_m2": 0.0}, "Al1": {"Vzz_1e21_V_per_m2": 1.48, "asymmetry": 0.0, "Vzz_axis": "along ⟨100⟩", "isotope": "27Al", "quadrupole_coupling_size_MHz": 5.23, "highest_NQR_line_MHz": 1.57}, "Al2": {"Vzz_1e21_V_per_m2": -0.24, "asymmetry": 0.0, "Vzz_axis": "along ⟨100⟩ (towards a neighbouring Pd)", "isotope": "27Al", "quadrupole_coupling_size_MHz": 0.861, "highest_NQR_line_MHz": 0.258}}}, "structure": {"cell": {"a": 8.377}, "sites": [["Sc", "8c", 0.25, 0.25, 0.25], ["Pd", "2a", 0, 0, 0], ["Al", "12d", 0.25, 0, 0.5], ["Al", "12e", 0.2912, 0, 0]], "relaxed_in": "r²SCAN", "starting_structure": "a calculated one from the Alexandria database"}, "ground_state": {"method": "r²SCAN", "program": "dft", "energy_above_hull_meV_per_atom": 33, "magnetic_order": "none"}, "notes_on_the_results": {"notes": ["By Löwdin's projections, Al1's p orbital along the axis of Vzz holds 0.66 electrons, and the two across it 0.81 each on average; Al2's p orbital along the axis of Vzz holds 0.75 electrons, and the two across it 0.78 each on average. These counts move charge from anions to cations, so they compare only between sites with like neighbours, and to about 0.03 electron. In our tests an imbalance of under 0.2 electron followed the gradient poorly.", "At Sc, a coarser mesh of k-points may change the gradient by up to a quarter, or by 0.04 × 10²¹ V/m² where it is small."]}, "run_times": {"this_property": ["r²SCAN single point with electric field gradients (17 atoms, 9×9×9 k-mesh): 8 s on 16 vCPUs (AMD EPYC).", "r²SCAN single point with electric field gradients (17 atoms, 7×7×7 k-mesh): 10 s on 4 vCPUs (AMD EPYC).", "r²SCAN single point (17 atoms, 7×7×7 k-mesh): 14 s on 4 vCPUs (AMD EPYC).", "Together these used 3.7 vCPU-minutes."]}}